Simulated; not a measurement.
{"film": "amorphous In–Zn oxide (In:Zn = 1:2)", "defect": "one added H", "method": "Plane-wave PAW DFT in VASP 6.6.1, with the potentials In_d, Ga_d_GW, Zn, O and H, at 450 eV, in a periodic amorphous cell of about 72 metal atoms, made self-consistent at the one k-point (¼, ¼, ¼). Each run begins with a rough one in PBEsol, which in a charged cell gives a BRMIX warning, as it starts from neutral atoms. Every run is a single point at a structure that r²SCAN relaxed in our DFT code, in a cell that a learned potential had quenched. A defect's structure is a minimum from a search about one site. It needn't be the lowest there, nor its charge the stable one. The cell has one defect for about 100 O, and a uniform background cancels any charge. Its O are matched to the perfect film's by the least movement, which also names any vacant site, and a distance from the defect is from the nearest of that site and its H. r²SCAN and LAK are meta-GGAs, and HSE06 is a screened hybrid. A quadrupole coupling, as NMR sees it, is C_Q = eQV_zz/h, where V_zz is the largest principal value in size of the electric field gradient at the nucleus, with the atoms at rest and no spin. η is that tensor's asymmetry, from 0 to 1, and near 1 the sign of C_Q means little. Q is 2.85783 for ²H, −25.58 for ¹⁷O, 772 for ¹¹⁵In, 107 for ⁷¹Ga and 122 for ⁶⁷Zn, in mb (Pyykkö, Mol. Phys. 116, 1328, 2018), the last good to 8%. The cores are frozen, so their polarisation is left out. The atoms described are any H, any hydroxyl's O, the nearest metal to any H on metal and, where electrons are trapped, the nearby metal or pair of metals whose spheres gain most s electrons in r²SCAN. Beside an H, those must also match the metals that hold the electrons in our DFT code. If that leaves no O or no metal, the most changed one is added, which is that within 4 Å whose 1s level the defect moves most, up or down. In, Ga and Zn count as bonded to O within 2.65, 2.35 and 2.5 Å, and to H within 2.45, 2.2 and 2.25, and H to O within 1.3.", "film's_making": "The film is modelled by 7 cubic, periodic and stoichiometric cells of 156 atoms, with no surface and no hydrogen of their own. A learned potential cooled each from a melt, at 10 K/ps from 1,900 to 700 K, at no pressure. 1 more of this film's cells was dropped for beginning to crystallise. r²SCAN relaxed the cells to zero pressure, though a cube keeps a shear stress of about 1 GPa, and aged them: it put a vacancy (neutral, and +2) or a proton at each O, or a hydride beside each metal atom, relaxed, undid that and relaxed again, and kept any form that was over 0.04 eV lower with no O–O or metal–metal bond. A wider search can still find lower ones. A sputtered or ALD film isn't made so, and its structure may differ.", "known_errors": "Against PySCF's r²SCAN with all electrons in 11 small molecules, the gradients at In, Ga and Zn were on average 10 to 12% too small with the usual potentials, and 2 to 4% with semicore ones, which free the next s and p shells. With either they were about 4% too small at O, and 3% too large at H. In four cells of amorphous InGaZnO₄, semicore potentials raised In's by 10%, Ga's by 9% and Zn's by 4%. No value here is corrected for that. In five defects' cells with the usual potentials, a cutoff of 600 eV or four k-points moved an element's in r²SCAN by under 1% on average. No larger cell was tried, and no second code has repeated a film.", "lab_check": "Against seven measured couplings of Zn, Ga and O in crystalline oxides and hydroxides, r²SCAN's median miss was 20%, which misses our bar of 15%, LAK's 20% and HSE06's 18%. r²SCAN's were 20 to 26% too small at three Ga, 43% at the one Zn, and up to 17% too large at three O. With semicore potentials, which we tried afterwards, its median miss was 18%. We found none at In or H, or in a film.", "series": "Quadrupole couplings: added H atoms in amorphous In–Zn oxide (In:Zn = 1:2)", "cell": {"name": "cell 1, site 154", "atoms_with_no_defect": "In24 Zn48 O84", "side_Å": 12.46, "film's_density_g/cm³": 6.17}, "charge": "+1", "hydrogen_is": "a hydroxyl", "atoms_within_4_Å_of_the_defect_or_described_below,_by_their_numbers_in_this_cell,_xyz_in_Å": "H 156: 0.00 0.00 0.00; O 154: 0.66 0.42 -0.57; O 92: -2.02 1.22 -0.65; Zn 38: -0.34 -2.46 0.34; Zn 66: 2.17 -0.91 -1.03; In 14: -0.49 1.42 -2.10; O 114: 1.54 -2.04 0.39; In 4: 1.93 1.62 0.78; Zn 45: -2.74 -0.33 0.35; O 95: 1.22 0.54 2.49; O 126: -0.59 -1.67 2.23; O 113: -2.04 -2.03 -0.39; Zn 65: -0.99 0.29 2.79; Zn 24: -1.61 2.81 0.54; O 84: 0.44 3.14 0.93; In 15: 1.53 -1.65 2.48; O 115: -1.20 -0.26 -3.24; O 85: 3.48 0.18 -0.10; O 129: -1.55 2.14 2.41; Zn 54: -1.90 -1.88 -2.38; O 100: -3.02 -0.46 2.28; O 99: 1.13 1.22 -3.44; O 139: 2.27 2.89 -1.13; O 72: 2.32 -1.27 -2.89", "nuclei": [{"nucleus": "²H of atom 156", "is": "a hydroxyl's H", "neighbours_(and_how_many_O_each_metal_has)": "nearest O at 0.966 and 2.45 Å; its O has Zn at 2.07 Å (4 O), In at 2.16 Å (5 O), In at 2.20 Å (6 O)", "C_Q_MHz": {"r²SCAN": 0.301, "LAK": 0.302, "HSE06": 0.304}, "η": {"r²SCAN": 0.01, "LAK": 0.01, "HSE06": 0.01}}, {"nucleus": "¹⁷O of atom 154", "is": "a hydroxyl's O", "neighbours_(and_how_many_O_each_metal_has)": "Zn at 2.07 Å (4 O), In at 2.16 Å (5 O), In at 2.20 Å (6 O); H at 0.966 Å", "from_the_defect_Å": 0.97, "in_the_perfect_film": "Zn at 2.02 Å (4 O), Zn at 2.04 Å (4 O), In at 2.09 Å (5 O), In at 2.16 Å (6 O)", "moved_from_there_Å": 0.18, "in_the_perfect_film_in_r²SCAN": {"C_Q_MHz": 1.74, "η": 0.61}, "C_Q_MHz": {"r²SCAN": -6.76, "LAK": -7.14, "HSE06": -6.75}, "η": {"r²SCAN": 0.27, "LAK": 0.24, "HSE06": 0.29}}, {"nucleus": "¹¹⁵In of atom 14", "is": "the most changed metal within 4 Å", "neighbours": "O at 2.07, 2.11, 2.12, 2.16 and 2.16 Å; nearest metal Zn at 2.99 Å", "from_the_defect_Å": 2.58, "in_the_perfect_film": "O at 2.09, 2.09, 2.13, 2.13 and 2.18 Å; nearest metal Zn at 2.99 Å", "moved_from_there_Å": 0.16, "in_the_perfect_film_in_r²SCAN": {"C_Q_MHz": 200, "η": 0.02}, "C_Q_MHz": {"r²SCAN": 285, "LAK": 285, "HSE06": 302}, "η": {"r²SCAN": 0.2, "LAK": 0.2, "HSE06": 0.21}}], "other_atoms_within_4_Å": {"columns": "the atom (and its neighbours), its distance from the defect in Å, C_Q in MHz in the perfect film in r²SCAN, the same here in r²SCAN, LAK and HSE06, and η here in r²SCAN", "rows": ["O 92 (In2Zn2) 2.45 2.02 -2.12 -2.03 -2.14 0.91", "Zn 38 (4 O) 2.51 -27.8 28.6 29.0 29.1 0.73", "Zn 66 (4 O) 2.57 17.1 25.3 26.0 26.1 0.61", "O 114 (InZn3) 2.59 -2.11 2.16 2.10 2.20 0.82", "In 4 (6 O) 2.64 -78 -86 -84 -90 0.57", "Zn 45 (4 O) 2.79 -13.4 -11.3 -11.5 -11.8 0.73", "O 95 (In2Zn2) 2.83 1.32 1.59 1.46 1.72 0.12", "O 126 (In2Zn2) 2.84 -1.82 2.61 2.36 2.78 0.69", "O 113 (Zn4) 2.91 -1.78 -1.04 -0.98 -1.10 0.67", "Zn 65 (5 O) 2.98 -19.7 -15.9 -16.3 -16.5 0.33", "Zn 24 (5 O) 3.29 -15.5 -17.6 -18.0 -18.1 0.17", "O 84 (In3Zn) 3.31 2.15 2.06 1.88 2.23 0.67", "In 15 (6 O) 3.35 313 288 285 303 0.45", "O 115 (InZn3) 3.46 1.73 1.83 1.72 1.91 0.73", "O 85 (InZn3) 3.49 1.92 -1.91 -1.79 -2.06 0.84", "O 129 (InZn3) 3.58 2.10 1.90 1.84 1.99 0.08", "Zn 54 (4 O) 3.58 16.7 19.2 19.6 19.4 0.38", "O 100 (InZn3) 3.81 -1.92 -1.92 -1.85 -1.92 0.37", "O 99 (InZn3) 3.82 2.09 2.01 1.88 2.09 0.31", "O 139 (In3Zn) 3.84 2.39 2.67 2.52 2.77 0.87", "O 72 (InZn3) 3.92 1.85 1.84 1.84 1.80 0.43"]}, "run_times": ["r²SCAN ground state, with core levels and field gradients, in VASP, 2 runs (156 to 157 atoms): 585 to 678 s each on 16 vCPUs (AMD EPYC, Intel Xeon).", "LAK ground state, with core levels and field gradients, in VASP (157 atoms): 522 s on 16 vCPUs (AMD EPYC).", "HSE06 ground state, with core levels and field gradients, in VASP (157 atoms): 1,761 s on 16 vCPUs (Intel Xeon)."]}